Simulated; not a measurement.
{"formula": "Fe2O3", "space_group": "R-3c", "property": "the elastic constants, and the bulk, shear and Young's moduli", "method": {"name": "small strains, starting from the crystal as relaxed in r²SCAN+D3", "program": "our DFT code", "run_in": "r²SCAN+D3", "as_run": ["Our DFT code strained the relaxed crystal, in r²SCAN+D3."], "in_general": "The cell is strained slightly along each independent direction, its atoms are relaxed, and the elastic constants are read from the stresses, in the ground state's own method and magnetic order. The moduli are Hill's means for a dense polycrystal at 0 K. They say how a perfect crystal gives at first, and nothing of when it yields or breaks. Our DFT code, VASP or ABINIT gives the forces and stresses, and our own scripts fit the constants to them. Outside our DFT code they also relax the atoms, and they correct VASP's stress for its cutoff."}, "notes": ["Our DFT code strained the relaxed crystal, in r²SCAN+D3."], "structure": {"cell": {"a": 4.999, "c": 13.725}, "sites": [["Fe", "12c", 0, 0, 0.1443], ["O", "18e", 0.3075, 0, 0.25]], "relaxed_in": "r²SCAN+D3", "starting_structure": "a measured one from the Crystallography Open Database"}, "values": {"bulk_modulus_in_GPa": 214, "shear_modulus_in_GPa": 89, "Young's_modulus_in_GPa": 233}, "notes_on_the_results": {"notes": ["Elastic constants in GPa (atoms relaxed under strains of about 1%, x along a and y in the plane of a and b): C₁₁ = 355, C₁₂ = 169, C₁₃ = 142, C₃₃ = 314, C₄₄ = 83.3, C₁₄ = 14.2.", "A polycrystal, by Hill's mean: bulk modulus 214 GPa, shear modulus 88.6 GPa, Young's modulus 233 GPa, Poisson's ratio 0.32."]}, "run_times": {"this_calculation": ["Our DFT code, r²SCAN+D3 relaxation in a fixed cell for the elastic constants, 5 runs (10 atoms, 6×6×6 k-mesh, spin-polarised): from 5 s (1 step) to 34 s (4 steps) on 16 vCPUs, summing to 94 s."]}}